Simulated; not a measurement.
{"formula": "RbBaUO4", "space_group": "I4mm", "property": "Bader charges", "method": {"name": "r²SCAN+U (U = 1 eV on uranium), with Bader's analysis of the density", "program": "our DFT code", "known_error": "In our tests on over 100 crystals, our DFT code's and VASP's mean charges of an element differed by 0.01 e in the median, and by about 0.3 e at most, in perchlorates, where our DFT code's match a calculation with all the electrons."}, "notes": ["A Bader charge is not an oxidation state: in a salt it's usually smaller, and in an alloy it also counts how the atoms share the space.", "Our own script averages the atoms' charges, and gives any maximum of the density on a bond between two like atoms of a non-metal or metalloid to those atoms.", "The values leave out spin–orbit coupling.", "The remaining notes are on the crystal's structure and ground state.", "The ground state's moments on uranium are the spins alone, without the orbital moments that spin–orbit coupling brings. The real moments on uranium, and their order, may be quite different, or they may vanish.", "In our tests on UO₂, CeO₂ and CeF₃, the gap in r²SCAN+U was about 1 to 3 eV too narrow (against the measured gaps in Chen and Kaltsoyannis, J. Phys. Chem. C 126, 11426, 2022; Lukens et al., Chemical Science, 2023; and Itoh et al., Journal of Luminescence, 2009).", "With spin–orbit coupling a gap in r²SCAN+U is usually too narrow, so it needn't be nearer the real one than the gap without.", "r²SCAN+U can choose the wrong magnetic order, or give one to a crystal that really has none."], "structure": {"cell": {"a": 4.41, "c": 13.506}, "sites": [["Rb", "2a", 0, 0, 0], ["Ba", "2a", 0, 0, 0.2981], ["U", "2a", 0, 0, 0.6461], ["O", "2a", 0, 0, 0.4943], ["O", "2a", 0, 0, 0.7987], ["O", "4b", 0, 0.5, 0.1594]], "relaxed_in": "r²SCAN+U (U = 1 eV on uranium)", "starting_structure": "a calculated one from the Alexandria database"}, "values": {"mean_charges_e": {"Rb": 0.83, "Ba": 1.59, "U": 2.76, "O": -1.29}, "mean_basin_volumes_Å3": {"Rb": 24.8, "Ba": 26.6, "U": 15.1, "O": 16.2}}, "ground_state": {"method": "r²SCAN+U", "program": "our DFT code", "energy_above_hull_meV_per_atom": 0, "magnetic_order": "antiferromagnetic"}, "run_times": {"this_property": ["Our DFT code, r²SCAN+U single point with Bader charges (14 atoms, 144 k-points, spin-polarised): 20 s on 16 vCPUs (AMD EPYC)."]}}